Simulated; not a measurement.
{"formula": "Cu2Au3Ga2", "space_group": "C2/m", "property": "plasma frequency and Fermi velocity", "method": {"name": "r²SCAN", "program": "The DFT code and BoltzTraP2 26.3.1", "known_error": "In our tests on 28 metals, its plasma frequencies missed the measured ones by 13% in the median and were mostly too high, most of all in the magnets Fe and FeSn, at 1.7 and 2.6 times the measured."}, "notes": ["BoltzTraP2 interpolated the bands from 3783 irreducible k-points. The sums over the Fermi surface are at 300 K, without spin–orbit coupling. The plasma frequency is Drude's, unscreened. All electrons are taken to have one mean free path λ, which isn't calculated. Correlations that make electrons heavier are left out."], "values": {"plasma_frequency_eV": 6.73, "rms_fermi_velocity_1e5_m_per_s": 9.77, "resistivity_times_mean_free_path_1e-16_ohm_m2": 11.4, "lowest_plasma_frequency_eV": 6.47, "highest_plasma_frequency_eV": 7.16, "resistivity_times_mean_free_path_along_best_axis_1e-16_ohm_m2": 10.4, "resistivity_times_mean_free_path_along_worst_axis_1e-16_ohm_m2": 12.5}, "structure": {"cell": {"a": 11.216, "b": 3.205, "c": 6.355, "beta": 108.37}, "sites": [["Cu", "4i", 0.4264, 0, 0.2863], ["Au", "2a", 0, 0, 0], ["Au", "4i", 0.2756, 0, 0.8233], ["Ga", "4i", 0.1156, 0, 0.4275]], "relaxed_in": "r²SCAN", "starting_structure": "a calculated one from the Alexandria database"}, "ground_state": {"method": "r²SCAN", "program": "dft", "energy_above_hull_meV_per_atom": 63, "magnetic_order": "none"}, "notes_on_the_results": {"notes": ["The plasma frequency is 7.16 eV at 21° from c, 6.53 along b and 6.47 at 6° from [101], with a root mean square of 6.73. On their own k-mesh, these sums have 0.28 states per eV and atom at the Fermi level.", "The resistivity times λ is 10.4 × 10⁻¹⁶ Ω m² at 17° from c, 11.5 along b and 12.5 at 17° from the normal to the bc plane, with a harmonic mean of 11.4."]}, "run_times": {"this_property": ["r²SCAN single point with band energies, 10 runs (7 atoms, 432 k-points): from 11 s (bands at 216 k-points) to 23 s (bands at 1,261 k-points) on 16 vCPUs (AMD EPYC), summing to 2.5 min.", "BoltzTraP2, band interpolation and Boltzmann transport, 3 runs (7 atoms): from 12 s (3 bands, 216 irreducible k-points) to 24 s (5 bands, 1,411 irreducible k-points) on 4 vCPUs (AMD EPYC), summing to 53 s.", "BoltzTraP2, band interpolation and Boltzmann transport (7 atoms, 5 bands, 3,783 irreducible k-points): 35 s on 32 vCPUs (Intel Xeon).", "Together these used 61 vCPU-minutes."]}}